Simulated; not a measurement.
{"formula": "MgSnAsP", "space_group": "I2_12_12_1", "property": "point defect", "of": {"defect": "Li on Mg's site"}, "method": {"name": "r²SCAN+rVV10 supercell at one k-point, searched from several starting structures in PBEsol, corrected for its size, and set against HSE06's band edges", "program": "VASP 6.6.1, with our DFT code for the band edges and the permittivity, and pydefect 0.10.1 for the correction", "known_error": "Twenty-four acceptors' levels were 0.26 eV from measured ones on average, and mostly too deep; formation energies were 0.5 eV off for Schottky and Frenkel pairs, nearly all in halides, and a like calculation of neutral oxygen vacancies was 0.8 eV off."}, "notes": ["Charges from +1 to −1 were calculated, in a supercell of 48 atoms whose images lie 11.1 Å apart. There, at one mean-value k-point, away from Γ, VASP relaxed eight defect structures with PBEsol, and then, with r²SCAN+rVV10, the best at each charge that the defect held. A relaxation stops, often at its first step in the second functional, once it is predicted to gain under 4 meV more in the first or 8 meV in the second, and that gain is counted. One that runs out of steps may have up to 50 meV left. The size correction (after Kumagai and Oba) uses a static permittivity of 10.9 to 11.8 by axis.", "Only the nearest neighbours are listed, so longer bonds may be left out.", "The remaining notes are on the crystal's structure and ground state.", "The gap in r²SCAN+rVV10 is typically 20 to 30% too narrow, by our tests."], "caution": "Some of these results are doubtful; see the notes after them.", "values": {"host_band_gap_eV": 1.71, "stable_charges": [0, -1], "transition_levels": [{"charges": "0/-1", "above_valence_band_eV": 0.04, "below_conduction_band_eV": 1.67, "kind": "shallow acceptor"}], "formation_energy_with_fermi_level_at_valence_band_top_eV": {"0": 1.63, "-1": 1.68}, "formation_energy_with_fermi_level_in_mid_gap_eV": 0.82, "growth_for_these_energies": {"favours_the_defect": "most", "chemical_potentials_from_elements_at_0_K_eV": {"Li": -1.26, "Mg": -1.23}, "in_equilibrium_with": ["solid Sn₄As₃ from the Materials Project", "solid MgP₄ from the Materials Project", "solid MgSnAs₂ from the Materials Project", "solid LiMgP from the Materials Project"]}}, "structure": {"cell": {"a": 5.934, "b": 6.011, "c": 11.674}, "sites": [["Mg", "4c", 0, 0.25, 0.1169], ["Sn", "4c", 0, 0.25, 0.6235], ["As", "4a", 0.7562, 0, 0.25], ["P", "4b", 0.25, 0.9916, 0]], "relaxed_in": "r²SCAN+rVV10", "starting_structure": "a calculated one from the Open Quantum Materials Database"}, "ground_state": {"method": "r²SCAN+rVV10", "program": "our DFT code", "energy_above_hull_meV_per_atom": 3, "magnetic_order": "none"}, "notes_on_the_results": {"notes": ["Aligned by the mean electrostatic potential, HSE06's valence-band top lies 0.22 eV below r²SCAN+rVV10's, and its conduction-band bottom 0.11 eV above r²SCAN+rVV10's, whose gap is 1.38 eV with the supercell's settings. These values leave out spin–orbit coupling, which narrows the ground state's gap by 0.04 eV. Unless it is said below, a deep level stays put while those edges move, so its depth changes by that edge's shift.", "The level (0/−1) is shallow: no deeper state of its hole was found by a search that began in PBEsol, and a hydrogen-like model with a calculated band mass of 0.39 free-electron masses binds it by roughly 0.042 eV.", "At a charge of −1, it has 2 P at 2.45 Å and 2 As at 2.51 Å, where Mg had 2 P at 2.54 Å and 2 As at 2.60 Å.", "These energies put the crystal 3 meV per atom above its competing phases of other formulas, which is within the functional's error, so it is taken as level with them, which narrows the chemical potentials' range or fixes them.", "With the Fermi level at the valence-band top, the formation energy is 2.76 eV at a charge of +1. By these runs that charge is never stable, and in a larger cell the defect may not keep it.", "With the Fermi level less than 0.04 eV below the conduction-band bottom its energy is below zero, so it would form until it had pushed the Fermi level back."]}, "run_times": {"this_property": ["Our DFT code, r²SCAN single point, 2 runs (8 atoms): 4 s (48 k-points) and 14 s (200 k-points) on 4 vCPUs.", "Our DFT code, r²SCAN single point with band energies, 3 runs (8 atoms): from 5 s (5×5×5 k-mesh, bands at 4 k-points) to 22 s (48 k-points, bands at 76 k-points) on 4 vCPUs, summing to 41 s.", "Our DFT code, HSE06 single point with band energies (8 atoms, 75 k-points, bands at 3 k-points): 69 s on 16 vCPUs (AMD EPYC).", "Our DFT code, r²SCAN DFPT Γ-point phonons, permittivity and Born charges with their ground state (8 atoms, 135 k-points, 540-point k-mesh for the density and further k-points of its own for the field's response): 82 s on 16 vCPUs (AMD EPYC).", "pydefect, finite-size charge corrections, 7 runs: 2 to 3 s each on 4 vCPUs (AMD EPYC), summing to 15 s.", "Its runs, timed or not, include those on the perfect crystal, and any on an element, but not those behind its hull of competing phases."]}}